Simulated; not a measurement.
{"formula": "KZn2(HPO4)(PO4)", "space_group": "P-1", "property": "effective masses", "method": {"name": "r²SCAN without spin–orbit coupling or phonons, as the bare bands' conductivity masses, averaged over each edge's carriers at 300 K", "program": "The DFT code and BoltzTraP2 26.3.1", "known_error": "We have no test on bands as narrow as its holes', whose masses depend strongly on the functional, and whose real carriers often hop as small polarons, while in our tests the electrons' masses of 12 semiconductors were 8% off HSE06's."}, "notes": ["A carrier's mass is the harmonic mean over directions.", "The distance to the next band is the least at one k-point, among the states within 0.1 eV of the edge.", "Values are capped at 50 mₑ. A heavier mass is only rough, and the interpolation's noise can make it far too light.", "Coordinates of k are in the reciprocal axes of the conventional cell.", "The remaining notes are on the crystal's structure and ground state.", "The gap in r²SCAN is typically 20 to 30% too narrow, by our tests."], "structure": {"cell": {"a": 5.2, "b": 8.848, "c": 9.453, "alpha": 97.1, "beta": 101.8, "gamma": 107.02}, "sites": [["K", "2i", 0.0939, 0.3026, 0.3201], ["Zn", "2i", 0.1858, 0.8868, 0.109], ["Zn", "2i", 0.2752, 0.3843, 0.7643], ["H", "2i", 0.4645, 0.9237, 0.606], ["P", "2i", 0.3514, 0.7503, 0.3961], ["P", "2i", 0.4126, 0.2452, 0.0532], ["O", "2i", 0.0871, 0.6073, 0.3299], ["O", "2i", 0.2134, 0.2332, 0.8991], ["O", "2i", 0.2451, 0.1129, 0.1211], ["O", "2i", 0.3142, 0.7758, 0.9657], ["O", "2i", 0.3471, 0.8095, 0.5606], ["O", "2i", 0.3599, 0.8921, 0.3161], ["O", "2i", 0.3913, 0.3006, 0.5967], ["O", "2i", 0.464, 0.4067, 0.1514]], "relaxed_in": "r²SCAN", "starting_structure": "a measured one from the Crystallography Open Database"}, "values": {"electron_mass_mₑ": 0.54, "electron_masses_by_direction_mₑ": {"at 16° from the normal to the ac plane": 0.51, "at 14° from a": 0.54, "at 7° from the normal to the ab plane": 0.59}, "electron_density_of_states_mass_mₑ": 0.54, "effective_density_of_conduction_states_at_300_K_per_cm3": 9.8e+18, "conduction_bottom_at": "Γ", "distance_to_the_next_conduction_band_eV": 1.64, "hole_mass_mₑ": 8.0, "hole_masses_by_direction_mₑ": {"at 15° from the normal to the ac plane": 3.6, "at 10° from a": 10, "normal to the ab plane": "over 50"}, "hole_density_of_states_mass_mₑ": 11, "effective_density_of_valence_states_at_300_K_per_cm3": 9e+20, "valence_top_at": "near k = (0.35, −0.34, 0.33)", "distance_to_the_next_valence_band_eV": 0.01}, "ground_state": {"method": "r²SCAN", "program": "dft", "energy_above_hull_meV_per_atom": 0, "magnetic_order": "none"}, "notes_on_the_results": {"notes": ["Holes, whose edge lies at a point near k = (0.35, −0.34, 0.33): 3.61 mₑ at 15° from the normal to the ac plane, 10.4 at 10° from a and 330 normal to the ab plane, with a harmonic mean of 7.97. Their density-of-states mass, with all bands and valleys, is 10.9 mₑ. At the edge's own wavevector, the next band lies 0.13 eV lower. Among the states within 0.1 eV of the edge, that vertical distance falls to about 0.01 eV."]}, "run_times": {"this_property": ["r²SCAN single point with band energies, 5 runs (28 atoms, 24 k-points): from 14 s (bands at 71 k-points) to 38 s (bands at 320 k-points) on 16 vCPUs (AMD EPYC), summing to 2.5 min.", "r²SCAN single point with band energies (28 atoms, 24 k-points, bands at 1 k-point): 19 s on 4 vCPUs (AMD EPYC).", "BoltzTraP2, band interpolation and Boltzmann transport (28 atoms, 8 bands, 599 irreducible k-points): 9 s on 4 vCPUs (AMD EPYC).", "Together these used 42 vCPU-minutes."]}}